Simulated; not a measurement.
{"formula": "Yb", "space_group": "Fm-3m", "property": "the elastic constants, and the bulk, shear and Young's moduli, in a hybrid", "method": {"name": "small strains in a hybrid, starting from the crystal as relaxed in r²SCANh", "program": "dft", "run_in": "r²SCANh", "as_run": ["The DFT code strained the relaxed crystal in r²SCANh. Its stresses are corrected for a coarse k-mesh by runs of r²SCAN. r²SCAN has next to no gap there, so that correction is rough. With unscreened exchange a metal's shear constants may be further off."], "in_general": "The crystal is strained slightly along each independent direction, in the hybrid that relaxed it and its own magnetic order. Each cell's atoms are relaxed on a coarse k-mesh, and r²SCAN's change of stress on a fine one corrects for that, except in a magnetic or correlated insulator, or where a strain nearly closes r²SCAN's gap. The moduli are Hill's means at 0 K. The DFT code relaxes the crystal and each strained cell's atoms, and gives the stresses. Our own scripts combine them and fit the constants."}, "caution": "Some of these results are doubtful; see the notes after them.", "values": {"bulk_modulus_in_GPa": 18, "shear_modulus_in_GPa": 12, "Young's_modulus_in_GPa": 29}, "structure": {"cell": {"a": 5.328}, "sites": [["Yb", "4a", 0, 0, 0]], "relaxed_in": "r²SCANh", "starting_structure": "a measured one from the Crystallography Open Database"}, "notes_on_the_results": {"notes": ["The DFT code strained the relaxed crystal in r²SCANh. Its stresses are corrected for a coarse k-mesh by runs of r²SCAN. r²SCAN has next to no gap there, so that correction is rough. With unscreened exchange a metal's shear constants may be further off.", "Elastic constants in GPa (atoms relaxed under strains of about 2%): C₁₁ = 22.5, C₁₂ = 15.2, C₄₄ = 24.5.", "A polycrystal, by Hill's mean: bulk modulus 17.6 GPa, shear modulus 11.8 GPa, Young's modulus 29.0 GPa, Poisson's ratio 0.23. The crystal is so anisotropic that the mean is only a rough guide, since Reuss's and Voigt's bounds put the shear modulus between 7.5 and 16.2 GPa.", "With 2,000 k-points on the coarse mesh in place of 1,331, the bulk and shear moduli are 17.7 and 11.8 GPa, and single strains' stiffnesses move by up to 1%.", "Held at the hybrid's lattice and not its own, and with its atoms relaxed, r²SCAN gives a bulk modulus of 15.7 GPa and a shear modulus of 10.4 GPa."], "on_the_method": {"caveats": ["With 2,000 k-points on the coarse mesh in place of 1,331, the bulk and shear moduli are 17.7 and 11.8 GPa, and single strains' stiffnesses move by up to 1%."]}}, "run_times": {"this_calculation": ["r²SCAN relaxation in a fixed cell for the elastic constants (1 atom, 22×22×22 k-mesh, 1 step): 16 s on 4 vCPUs (Intel Xeon).", "r²SCAN relaxation in a fixed cell for the elastic constants, 2 runs (1 atom, 22×22×22 k-mesh, 1 step): 7 to 20 s each on 16 vCPUs (AMD EPYC).", "r²SCANh relaxation in a fixed cell for the elastic constants, 2 runs (1 atom, 11×11×11 k-mesh, 1 step): 70 to 71 s each on 16 vCPUs (AMD EPYC).", "r²SCAN single point for the elastic constants, 6 runs (1 atom): from 7 s (11×11×11 k-mesh) to 50 s (22×22×22 k-mesh) on 4 vCPUs (Intel Xeon), summing to 2.4 min.", "r²SCANh single point for the elastic constants, 2 runs (1 atom, 2,000 k-points): 71 to 90 s each on 16 vCPUs (AMD EPYC).", "Together these used 99 vCPU-minutes."]}}